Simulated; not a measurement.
{"formula": "TiTaC2", "space_group": "P4/mmm", "property": "phonon-limited electrical resistivity", "method": {"name": "Harmonic phonons and their coupling to the electrons by linear response in r²SCAN, without spin–orbit coupling, and then the Boltzmann equation, whose result our own script scales to the converged plasma energy", "program": "dft", "known_error": "In our tests it gave 0.35 to 1.6 times the measured resistivities of 37 compounds, and typically 0.85 times."}, "notes": ["The resistivity is the ordered model's. Scattering by disorder is left out, and can far outweigh the phonons', so the disordered alloy's may be many times higher.", "The mesh of phonons stands for a supercell 12 Å wide. The electrons' smearing of 0.4 eV, with which the phonons were calculated, can hide a weak charge-density wave.", "The resistivity that is given without an axis is the inverse of the conductivity's mean over directions, the mean free path is a mean too, and the plasma energy a root mean square.", "Spin–orbit coupling is left out, which may matter with Ta.", "In our tests on 20 superconductors, λ in r²SCAN was typically 1.5 times the value inferred from experiment."], "structure": {"cell": {"a": 3.115, "c": 4.391}, "sites": [["Ti", "1a", 0, 0, 0], ["Ta", "1d", 0.5, 0.5, 0.5], ["C", "1b", 0, 0, 0.5], ["C", "1c", 0.5, 0.5, 0]], "relaxed_in": "r²SCAN", "starting_structure": "an ordered model of a disordered alloy, made by putting other elements into a structure from the Materials Project or the Crystallography Open Database and relaxing it with the learned potential PET-OMat"}, "values": {"resistivity_300K_microohm_cm": 15, "resistivity_by_axis_300K_microohm_cm": {"a": 15, "c": 14}, "resistivity_rise_300K_percent_per_K": 0.46, "resistivity_77K_microohm_cm": 1.4, "resistivity_of_8nm_wire_along_best_of_three_axes_300K_microohm_cm": 19, "current_weighted_mean_free_path_300K_nm": 6.6, "drude_lifetime_300K_fs": 8.0, "electronic_thermal_conductivity_by_wiedemann_franz_300K_W_per_m_K": 49, "plasma_energy_eV": 6.4, "plasma_energy_by_axis_eV": {"a": 6.4, "c": 6.4}, "root_mean_square_fermi_speed_1e6_m_per_s": 0.78, "states_of_both_spins_at_fermi_level_per_eV_per_atom": 0.28, "electron_phonon_coupling_lambda": 0.52, "transport_electron_phonon_coupling": 0.67, "phonon_energy_below_which_half_of_the_transport_coupling_lies_meV": 31, "phonon_energy_below_which_half_of_the_resistivity_at_77K_lies_meV": 17}, "ground_state": {"method": "r²SCAN", "program": "dft", "energy_above_hull_meV_per_atom": 0, "magnetic_order": "none"}, "notes_on_the_results": {"notes": ["In μΩ cm, the resistivity is 1207 times the transport coupling, λ_tr, over the square of the plasma energy in eV, times 0.80 for how fully 300 K excites the phonons, and times 0.95 for the rest: the current favours the states that scatter least, and the bands change within kT of the Fermi level. The rise with temperature and the value at 77 K are by Ziman's formula, which at 77 K lay 10 to 80% above the full Boltzmann equation in our tests.", "The wire is a square one along c, the best of three directions at right angles, whose walls scatter every electron diffusely. Wires in other directions may differ: in our two tests on cubic metals, they gave up to 7% more in NiAl, and about twice as much in ReO₃.", "The mean free path isn't scaled to the converged plasma energy, and its convergence with the mesh for the Fermi surface wasn't checked. With an eighth of the points on the mesh for the Fermi surface, the resistivity comes out 2% lower, and changes by up to 2% along single directions, and the wire's differs by 3%. The full mesh's density of states is within 3% of the converged one. The phonons' own mesh wasn't refined."]}, "run_times": {"this_property": ["r²SCAN single point (4 atoms, 192 k-points): 5 s on 4 vCPUs (Intel Xeon).", "r²SCAN relaxation (4 atoms, 864 k-points, 4 steps): 8 s on 4 vCPUs (Intel Xeon).", "r²SCAN relaxation (4 atoms, 4,840 k-points, 5 steps): 7 s on 16 vCPUs (AMD EPYC).", "r²SCAN DFPT electron–phonon coupling with its ground state, Boltzmann resistivity and Eliashberg equations (4 atoms, 864 k-points, 32-point q-mesh, 16,384-point fine k- and q-mesh): 18 min on 16 vCPUs (AMD EPYC).", "Together these used 5.0 vCPU-hours."]}}